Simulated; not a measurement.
{"step": "AlCl2* → AlCl* + Cl*", "face": "CoAl(110)", "about": "Part of a network of reactions for the thermal atomic layer deposition of CoAl on itself. The slab was cut from the crystal at rev-vdW-DF2's lattice (a = 2.839 Å), and is 6.2 Å thick, with its lowest 50% of atoms held and Al and Co outermost. It's the face that NiAl and RhAl have lowest in rev-vdW-DF2, and its surface energy is 5% above that of CoAl's own lowest, (210), at the middle of the film's range of chemical potentials. In rev-vdW-DF2's tests of this slab with Cl, CO and an adatom, a finer k-mesh than the energies' moved an energy of adsorption by up to 0.02 eV (0.8%), a wider cell (where the site was the same) by 0.006 eV (0.3%), and more held layers by 0.04 eV (1.9%), where the percentages are of those energies' mean size. The clean slab has no moment in rev-vdW-DF2, but r²SCAN+rVV10 has a magnetic state that is 41 meV an atom lower, which isn't used.", "method": "Plane-wave PAW DFT in our DFT code. rev-vdW-DF2 made the structures and vibrations, from starts that learned potentials proposed, and r²SCAN+rVV10, optB88-vdW and RPBE are single points on those structures. optB88-vdW is close kin to rev-vdW-DF2, so their agreement shows little, and RPBE has no dispersion, so it binds large fragments too weakly. A star marks what is adsorbed. Each fragment is alone in its cell on a clean face, where a film that grows is crowded and rough. Energies are electronic, with no zero-point energy unless they say so. The slab is Al32Co32, with its lowest 32 atoms held, in a cell of 0.91 nm² by 22.5 Å, with a dipole correction. Its k-mesh is 2×2 shifted for structures and 3×3 shifted for energies, which are extrapolated from a Gaussian smearing of 0.2 eV. Each energy had a search for lower electronic states. rev-vdW-DF2's also tested for a magnet, and the other methods have spin only where it found one. Wavenumbers are with the slab held still, so by the reduced mass the stretch of a bond to one of its atoms is too low, by up to about half where that atom is much the lighter. Reactants and products are each at their lowest found, and apart, from runs that aren't among those timed here. Atoms count as bonded within 1.22 times the sum of their covalent radii plus 0.1 Å, and hollows of different stacking aren't told apart.", "search": "The learned potential PET-MAD began 18 scans and 40 guesses with the bonds half made, and refined the lowest, which it also tried at 24 other places. Another learned potential climbed from 32 copies of the lowest tops. DFT tried 4 of the lowest paths, and a lower one may exist. Moves between sites and conformers are taken to be faster than the step. One calculator jumped between all these structures, which is the likely cause of any warning on its trajectory's energy.", "known_errors": ["Against 15 barriers of small molecules on Ru, Rh, Ir and NiAl, derived from measurements (three are those of functionals that match molecular beams, one of them RPBE), the mean absolute error was 0.41 eV (46% of the mean size) in rev-vdW-DF2, 0.50 (55%) in r²SCAN+rVV10, 0.35 (39%) in optB88-vdW and 0.16 (18%) in RPBE. On average rev-vdW-DF2 put the 7 from the gas 0.56 eV (77%) too low, the 5 splittings on the surface 0.29 eV (31%) too low and the 3 recombinations 0.28 eV (22%) too high. In rev-vdW-DF2, 29 differences between them of over 0.2 eV (0.87 on average) were 58% off, and 86% had the right sign. So rev-vdW-DF2 missed our pass mark (0.2 eV and 25%, with differences under 50% off and 85% right in sign). RPBE met it. Trends between faces are barely tested. No measured case had a halogen, a precursor or a large ligand, or was on Mo or a silicide.", "In all 26 whole reactions that were checked against tabulated enthalpies (of metal halides, carbonyls and RuO₄), all four methods put the way from the gaseous precursor to the film too far uphill, by a mean 1.6 to 1.9 eV a molecule (47% to 57% of the mean size). Their spread doesn't show this error, and how it's shared among the steps is unknown.", "A random 162 steps were searched again on PET-MAD alone, about three times as hard and from another seed. In rev-vdW-DF2 its top was over 0.1 eV lower (about 14% of a typical barrier) in 24, and that much higher in 11. Only 10 of the lower ones were converged saddles that lead to the products, and those were at most 0.5 eV lower.", "As a test of the program alone, VASP made r²SCAN+rVV10 single points on the same structures for 1099 steps of smaller fragments without spin. Its barriers differed from our DFT code's by a mean 0.004 eV (0.6% of their mean size), and by at most 0.03."], "outcome": "The top is a saddle that was converged on DFT's forces, with a negative curvature along its mode. DFT relaxations from its two sides gave the structures before and after it. Those could stop at 0.05 eV/Å, so either may be a shelf and no true minimum.", "top_above_the_reactants_eV": {"rev-vdW-DF2": 0.19, "r²SCAN+rVV10": 0.22, "optB88-vdW": 0.21, "RPBE": 0.23, "range": "0.04 eV, 19% of their mean size (0.03 eV without RPBE)"}, "reaction_energy_eV": {"rev-vdW-DF2": -0.33, "r²SCAN+rVV10": -0.38, "optB88-vdW": -0.27, "RPBE": -0.22, "range": "0.16 eV, 53% of their mean size (0.11 eV without RPBE)", "signs": "agree"}, "rates": {"about": "By transition-state theory, at kT/h over the highest in free energy of the top and the two sides, with no tunnelling, diffusion or count of equivalent paths. Where two fragments meet, a constant is per site, and is to be multiplied by both coverages. The adsorbate's atoms vibrate harmonically on a rigid slab, with imaginary modes and those under 50 cm⁻¹ raised to that, which understates the entropy of what is loosely bound.", "°C": [200, 300, 400], "forward": {"rev-vdW-DF2_zero_point_change_to_the_top_eV": -0.01, "rev-vdW-DF2_prefactor_over_the_top_at_300_°C_per_s": "2.8e+12", "log10_rate_constant_per_s": {"rev-vdW-DF2": [10.6, 10.9, 11.2], "r²SCAN+rVV10": [10.2, 10.6, 10.9], "optB88-vdW": [10.4, 10.8, 11.0], "RPBE": [10.2, 10.6, 10.9], "range": [0.4, 0.3, 0.3], "range_without_RPBE": [0.4, 0.3, 0.3]}}, "backward": {"rev-vdW-DF2_zero_point_change_to_the_top_eV": -0.01, "rev-vdW-DF2_prefactor_over_the_top_at_300_°C_per_s": "5.6e+12", "log10_rate_constant_per_s": {"rev-vdW-DF2": [7.3, 8.3, 9.0], "r²SCAN+rVV10": [6.4, 7.6, 8.4], "optB88-vdW": [7.8, 8.7, 9.3], "RPBE": [8.1, 8.9, 9.5], "range": [1.7, 1.3, 1.1], "range_without_RPBE": [1.4, 1.1, 0.9]}}}, "in_rev-vdW-DF2": {"apart": {"AlCl2*": "Al to 2 Al and 1 Co; Cl to 1 Co", "AlCl*": "Al to 2 Al and 2 Co", "Cl*": "Cl to 1 Al and 2 Co"}, "along_the_path": {"before": {"eV_against_the_top_on_the_structures_mesh": -0.01, "parting_Al1–Cl2_Å": 2.45, "bonded": "Al to 2 Al and 1 Co; Cl to 1 Co"}, "top": {"eV_against_the_top_on_the_structures_mesh": 0.0, "parting_Al1–Cl2_Å": 2.54, "bonded": "Al to 2 Al and 1 Co; Cl to 1 Al and 1 Co"}, "after": {"eV_against_the_top_on_the_structures_mesh": -0.53, "parting_Al1–Cl2_Å": 3.57, "bonded": "Al to 2 Al and 2 Co; Cl to 1 Al and 2 Co"}}, "at_the_top": {"bonds_to_the_slab_Å": {"Al1–Co(s)": [2.22], "Al1–Al(s)": [2.77, 3.1], "Cl2–Co(s)": [2.39], "Cl2–Al(s)": [2.73]}, "own_bonds_Å": {"Al1–Cl2": 2.54, "Al1–Cl3": 2.1}, "bader_charge_e": 0.26, "bader_charges_e": {"Al1": 1.77, "Cl2": -0.72, "Cl3": -0.8}, "work_function_eV": {"clean": 5.0, "with_it": 5.32}, "d_band_centre_of_the_bonded_atoms_when_clean_eV": -0.72, "largest_move_of_a_slab_atom_Å": 0.18, "wavenumbers_cm-1": "17i 48 58 90 132 140 185 237 567", "structure_Å": "Al1 0.00 0.00 1.91; Cl2 -1.98 1.58 2.06; Cl3 0.28 -0.48 3.94; Al(s) -0.11 2.36 -0.09; Al(s) -1.82 0.01 -0.17; Co(s) 0.67 0.04 -0.20; Co(s) -2.62 2.35 -0.11"}}, "run_times": ["a search for a fragment's poses with the learned potential PET-MAD (67 atoms): 418 s on 16 vCPUs (AMD EPYC).", "a search for a step's saddles with the learned potential PET-MAD (67 atoms): 474 s on 16 vCPUs (AMD EPYC).", "rev-vdW-DF2 search for a saddle and its ends in our DFT code, with the learned potential PET-MAD choosing the steps, 2 runs (67 atoms): 214 to 553 s each on 16 vCPUs (AMD EPYC).", "rev-vdW-DF2 relaxation of a slab in our DFT code (64 atoms): 17 s on 16 vCPUs (AMD EPYC).", "rev-vdW-DF2 single point on a slab in our DFT code, with a search for lower electronic states, 3 runs (64 to 67 atoms): 11 to 561 s each on 16 vCPUs (AMD EPYC).", "r²SCAN+rVV10 single point on a slab in our DFT code, with a search for lower electronic states, 2 runs (64 to 67 atoms): 59 to 62 s each on 16 vCPUs (AMD EPYC).", "optB88-vdW single point on a slab in our DFT code, with a search for lower electronic states, 2 runs (64 to 67 atoms): 23 to 32 s each on 16 vCPUs (AMD EPYC).", "RPBE single point on a slab in our DFT code, with a search for lower electronic states, 2 runs (64 to 67 atoms): 15 to 28 s each on 16 vCPUs (AMD EPYC).", "searches for saddles and their ends with a learned potential, and not DFT (67 atoms): 17 s on one shared H100.", "rev-vdW-DF2 force constants of an adsorbate by finite differences in our DFT code (67 atoms): 176 s on 16 vCPUs (AMD EPYC)."]}